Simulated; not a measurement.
{"conductor": "Pd2Si (Fe2P type)", "space_group": "P-62m (189)", "shape": "a free-standing (10-10) film with both faces ending in Pd that, as cut, lies 0.34 Å above the next layer, of Si", "atoms_in_the_bare_cut's_repeat": "Pd6Si3", "nominal_thickness_nm_at_r²SCAN's_lattice": 0.56, "series": ["The (10-10) films of Pd2Si (Fe2P type) with both faces ending in Pd that, as cut, lies 0.34 Å above the next layer, of Si"], "about": "The ballistic conductance counts the channels that are open along the current, with the atoms at rest. It's the most that this perfect periodic structure could pass, with ideal contacts, and isn't a resistivity: a real line conducts far less once it's longer than a mean free path, and roughness can scatter its surface's states most.", "method": "Plane-wave PAW DFT in VASP, in r²SCAN, PBEsol, RPBE and PBEsol+SOC, at 450 eV, with the datasets Si and Pd, about 15 Å of vacuum and no dipole correction. The structure is r²SCAN's, and in PBEsol and RPBE it's scaled evenly to that method's own bulk volume, without being relaxed again. PBEsol+SOC adds spin–orbit coupling to PBEsol's converged potential, without further self-consistency. The self-consistent run, which gives the work function, has a Gaussian smearing of 0.06 eV, and k-points that span 60 Å or more. In its fixed potential we took the bands and their slopes at 280 k-points in r²SCAN, on a mesh that is 2 times as fine near the Fermi level. Our own script then continued each level linearly across its cell of that mesh, found the chemical potential at 300 K, and averaged the number of open channels over the electrons' energies. The bulk's values are calculated likewise, along the same direction. The nominal thickness is that of a layer that holds the conductor's atoms at the bulk's mean volume for an atom. The excess energy is at 0 K, over as much of the bulk crystal as its atoms make. 1 fΩ m² is 10⁻¹⁵ Ω m², and one quantum is 77.5 µS.", "structure_found_by": "It's a flat cut through the crystal. It keeps r²SCAN's bulk lattice along its plane, in the shortest repeat. PBEsol relaxed all its atoms, both as cut and from a shaken start with no symmetry. The shaken one ended no lower, to within 5 meV, so r²SCAN then relaxed the other. Longer repeats and other packings weren't searched, so it needn't be the lowest form, and a real film might reconstruct or break up. r²SCAN's relaxation has 0.1 eV of smearing, and k-points that span 40 Å or more. With those it also tried a start with parallel moments and one with mixed signs. No moment of 0.1 μB stayed that lowers the cell by 3 meV, so the final runs start with no spin.", "tests": "Our sums gave free electrons' exact conductance within 1% in one, two and three dimensions, but they can miscount at a node or a small gap, usually upwards, unless the mesh there is very fine. Several metals' bulk conductances are within about 1% of those that a second code, our DFT code, gave by another method, and CoSi's and CuAl2's within 3%. A finer mesh moved most tested bulks' by at most about 1%. In seven films, of Cu, Ru, Mo, NiAl, MoP, CoSi and NbAs, a cutoff of 600 eV, 5 Å more vacuum, denser k-points or a finer mesh for the bands moved r²SCAN's conductance by at most 1.1%, its excess energy by 0.4% and its work function by 0.03 eV (0.7%). ", "lab_check": "The conductance hasn't been checked against measurements. The work functions missed our check, on 24 clean faces of ten elements, in films of 1.5 nm or more, against Derry, Kern and Worth's recommended values (as arXiv:1902.07811 quotes them). On average r²SCAN's were 0.28 eV (5.9%) off, PBEsol's 0.20 eV (4.2%) and RPBE's 0.41 eV (8.7%), mostly too low, where our mark was 5%. Their changes between faces were 38 to 43% off, against a mark of 35%, though about 89% had the right sign.", "results": {"r²SCAN": {"ballistic_conductance_along": {"[0001]": {"in_quanta_of_2e2_over_h_per_nm_of_width": 3.01, "per_area_of_the_cross_section_per_fOhm_m2": 0.416, "the_bulk's_per_fOhm_m2": 0.469, "over_the_bulk's": 0.886, "quanta_with_the_chemical_potential_shifted_by_eV": {"-0.2": 3.35, "-0.1": 3.25, "+0.1": 2.33, "+0.2": 2.25}, "conductivity_over_the_bulk's_if_all_states_had_one_lifetime": 0.531}, "[1-210]": {"in_quanta_of_2e2_over_h_per_nm_of_width": 2.62, "per_area_of_the_cross_section_per_fOhm_m2": 0.361, "the_bulk's_per_fOhm_m2": 0.357, "over_the_bulk's": 1.01, "quanta_with_the_chemical_potential_shifted_by_eV": {"-0.2": 3.51, "-0.1": 3.04, "+0.1": 2.11, "+0.2": 2.07}, "conductivity_over_the_bulk's_if_all_states_had_one_lifetime": 0.671}}, "density_of_states_at_the_chemical_potential_per_eV_and_atom_of_the_conductor": 0.27, "the_bulk's_density_of_states": 0.192, "work_function_eV": 4.73, "excess_energy_eV_per_atom": 0.495, "excess_energy_per_nominal_surface_J_m2": 1.57}, "PBEsol": {"lengths_scaled_by": 0.9935, "ballistic_conductance_along": {"[0001]": {"in_quanta_of_2e2_over_h_per_nm_of_width": 3.0, "per_area_of_the_cross_section_per_fOhm_m2": 0.417, "the_bulk's_per_fOhm_m2": 0.478, "over_the_bulk's": 0.874, "quanta_with_the_chemical_potential_shifted_by_eV": {"-0.2": 3.28, "-0.1": 3.24, "+0.1": 2.29, "+0.2": 2.27}, "conductivity_over_the_bulk's_if_all_states_had_one_lifetime": 0.521}, "[1-210]": {"in_quanta_of_2e2_over_h_per_nm_of_width": 2.56, "per_area_of_the_cross_section_per_fOhm_m2": 0.356, "the_bulk's_per_fOhm_m2": 0.353, "over_the_bulk's": 1.01, "quanta_with_the_chemical_potential_shifted_by_eV": {"-0.2": 3.44, "-0.1": 2.98, "+0.1": 2.04, "+0.2": 2.03}, "conductivity_over_the_bulk's_if_all_states_had_one_lifetime": 0.671}}, "density_of_states_at_the_chemical_potential_per_eV_and_atom_of_the_conductor": 0.281, "the_bulk's_density_of_states": 0.198, "work_function_eV": 4.8, "excess_energy_eV_per_atom": 0.546, "excess_energy_per_nominal_surface_J_m2": 1.76}, "RPBE": {"lengths_scaled_by": 1.0131, "ballistic_conductance_along": {"[0001]": {"in_quanta_of_2e2_over_h_per_nm_of_width": 2.82, "per_area_of_the_cross_section_per_fOhm_m2": 0.385, "the_bulk's_per_fOhm_m2": 0.475, "over_the_bulk's": 0.809, "quanta_with_the_chemical_potential_shifted_by_eV": {"-0.2": 3.19, "-0.1": 3.09, "+0.1": 2.14, "+0.2": 2.33}, "conductivity_over_the_bulk's_if_all_states_had_one_lifetime": 0.465}, "[1-210]": {"in_quanta_of_2e2_over_h_per_nm_of_width": 2.45, "per_area_of_the_cross_section_per_fOhm_m2": 0.334, "the_bulk's_per_fOhm_m2": 0.359, "over_the_bulk's": 0.93, "quanta_with_the_chemical_potential_shifted_by_eV": {"-0.2": 3.35, "-0.1": 2.88, "+0.1": 1.98, "+0.2": 2.14}, "conductivity_over_the_bulk's_if_all_states_had_one_lifetime": 0.609}}, "density_of_states_at_the_chemical_potential_per_eV_and_atom_of_the_conductor": 0.289, "the_bulk's_density_of_states": 0.212, "work_function_eV": 4.54, "excess_energy_eV_per_atom": 0.386, "excess_energy_per_nominal_surface_J_m2": 1.19}, "PBEsol+SOC": {"lengths_scaled_by": 0.9935, "ballistic_conductance_along": {"[0001]": {"in_quanta_of_2e2_over_h_per_nm_of_width": 3.0, "per_area_of_the_cross_section_per_fOhm_m2": 0.417, "the_bulk's_per_fOhm_m2": 0.475, "over_the_bulk's": 0.879, "quanta_with_the_chemical_potential_shifted_by_eV": {"-0.2": 3.27, "-0.1": 3.25, "+0.1": 2.29, "+0.2": 2.33}, "conductivity_over_the_bulk's_if_all_states_had_one_lifetime": 0.526}, "[1-210]": {"in_quanta_of_2e2_over_h_per_nm_of_width": 2.56, "per_area_of_the_cross_section_per_fOhm_m2": 0.356, "the_bulk's_per_fOhm_m2": 0.35, "over_the_bulk's": 1.02, "quanta_with_the_chemical_potential_shifted_by_eV": {"-0.2": 3.35, "-0.1": 2.97, "+0.1": 2.05, "+0.2": 2.07}, "conductivity_over_the_bulk's_if_all_states_had_one_lifetime": 0.678}}, "density_of_states_at_the_chemical_potential_per_eV_and_atom_of_the_conductor": 0.285, "the_bulk's_density_of_states": 0.199}}, "agreement_on_the_conductance_per_area": {"[0001]": {"range_across_methods_as_percent_of_their_mean": 8, "it_is": "below the bulk's in every method"}, "[1-210]": {"range_across_methods_as_percent_of_their_mean": 8, "it_is": "within 3% of the bulk's in at least one method"}}, "inside_the_film": {"about": "In r²SCAN. The shares of the conductance along [0001] weigh each state by its projections on the atoms' spheres, which favour d orbitals.", "layers": 7, "spacings_of_the_top_layers_in_the_bulk_and_here_A": [[0.338, 0.289], [0.385, 0.25], [1.485, 1.531]], "percent_of_the_conductance_by_layer_from_the_top": [["Pd", 16.1], ["Si", 7.1], ["Pd", 13.6], ["Pd2Si", 26.5], ["Pd", 13.6], ["Si", 7.1], ["Pd", 16.1]]}, "structure_in_r²SCAN": {"repeat_A": [[3.5042, 0.0, 0.0], [0.0, 6.4791, 0.0]], "currents'_directions": {"[0001]": [1.0, 0.0, 0.0], "[1-210]": [0.0, -1.0, 0.0]}, "atoms_A": [["Pd", 1.752, 1.607, 7.629], ["Si", 3.504, 3.183, 7.919], ["Pd", 3.504, 5.549, 8.169], ["Pd", 1.752, 3.877, 9.7], ["Pd", 3.504, 1.501, 9.7], ["Si", 1.752, 6.34, 9.7], ["Pd", 3.504, 5.549, 11.231], ["Si", 3.504, 3.183, 11.481], ["Pd", 1.752, 1.607, 11.771]]}, "run_times": ["r²SCAN relaxation of a bulk crystal, in VASP, 2 runs (9 atoms): 97 to 179 s each on 16 vCPUs (AMD EPYC, Intel Xeon).", "r²SCAN bands of a bulk crystal, in VASP (9 atoms): 724 s on 32 vCPUs (AMD EPYC).", "PBEsol relaxation of a bulk crystal, in VASP, 2 runs (9 atoms): 49 to 246 s each on 16 vCPUs (AMD EPYC).", "PBEsol bands of a bulk crystal, in VASP (9 atoms): 239 s on 32 vCPUs (AMD EPYC).", "RPBE relaxation of a bulk crystal, in VASP, 2 runs (9 atoms): 89 to 162 s each on 16 vCPUs (AMD EPYC).", "RPBE bands of a bulk crystal, in VASP (9 atoms): 246 s on 32 vCPUs (AMD EPYC).", "PBEsol bands with spin–orbit coupling of a bulk crystal, in VASP (9 atoms): 772 s on 32 vCPUs (AMD EPYC).", "PBEsol relaxation of a film, in VASP, 2 runs (9 atoms): 339 to 480 s each on 16 vCPUs (AMD EPYC).", "r²SCAN relaxation of a film, in VASP (9 atoms): 237 s on 16 vCPUs (AMD EPYC).", "r²SCAN single point of a film, in VASP, 2 runs (9 atoms): 300 to 333 s each on 16 vCPUs (AMD EPYC).", "r²SCAN bands of a film, in VASP (9 atoms): 2,218 s on 16 vCPUs (AMD EPYC).", "r²SCAN single point of a bulk crystal, in VASP (9 atoms): 484 s on 16 vCPUs (AMD EPYC).", "PBEsol bands of a film, in VASP (9 atoms): 595 s on 16 vCPUs (AMD EPYC).", "PBEsol single point of a bulk crystal, in VASP (9 atoms): 136 s on 16 vCPUs (AMD EPYC).", "RPBE bands of a film, in VASP (9 atoms): 897 s on 16 vCPUs (Intel Xeon).", "RPBE single point of a bulk crystal, in VASP (9 atoms): 285 s on 16 vCPUs (AMD EPYC).", "PBEsol bands with spin–orbit coupling of a film, in VASP (9 atoms): 3,021 s on 16 vCPUs (AMD EPYC)."]}